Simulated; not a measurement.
{"formula": "Zr2Ir6B", "space_group": "P4/mmm", "property": "Bader charges", "method": {"name": "r²SCAN, with Bader's analysis of the density", "program": "our DFT code", "known_error": "In our tests on over 100 crystals, our DFT code's and VASP's mean charges of an element differed by 0.01 e in the median, and by about 0.3 e at most, in perchlorates, where our DFT code's match a calculation with all the electrons."}, "notes": ["Sites are numbered by element in the order of the structure's list, and are given only where an element's atoms differ by 0.05 e or more.", "A Bader charge is not an oxidation state: in a salt it's usually smaller, and in an alloy it also counts how the atoms share the space.", "Our own script averages the atoms' charges, and gives any maximum of the density on a bond between two like atoms of a non-metal or metalloid to those atoms.", "Electrons between the atoms, as in an electride, count as an atom's unless the density has a maximum there.", "The values leave out spin–orbit coupling."], "structure": {"cell": {"a": 4.08, "c": 7.972}, "sites": [["Zr", "2g", 0, 0, 0.2631], ["Ir", "2e", 0, 0.5, 0.5], ["Ir", "2f", 0, 0.5, 0], ["Ir", "2h", 0.5, 0.5, 0.2608], ["B", "1c", 0.5, 0.5, 0]], "relaxed_in": "r²SCAN", "starting_structure": "a calculated one from the Materials Project"}, "values": {"mean_charges_e": {"Zr": 1.91, "Ir": -0.66, "B": 0.16}, "charges_of_unlike_sites_e": {"Ir1": -0.69, "Ir2": -0.67, "Ir3": -0.63}, "mean_basin_volumes_Å3": {"Zr": 11.5, "Ir": 17.4, "B": 5.1}}, "ground_state": {"method": "r²SCAN", "program": "our DFT code", "energy_above_hull_meV_per_atom": 93, "magnetic_order": "none"}, "notes_on_the_results": {"notes": ["The remaining notes are on the crystal's structure and ground state.", "The crystal lies 93 meV per atom above another structure of this formula, one from the Materials Project in space group Fm-3m."]}, "run_times": {"this_property": ["Our DFT code, r²SCAN single point with Bader charges (9 atoms, 648 k-points): 73 s on 4 vCPUs (Intel Xeon)."]}}